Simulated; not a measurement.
{"material": "amorphous SiO₂/largely crystalline HfO₂ with an oxide layer of 50% Lu and 50% Nb", "family": "dipole layers between amorphous silica and largely crystalline hafnia", "design": {"dopant": "Nb", "codopant": "Lu", "share": 50}, "added_cations_1e14_per_cm2": {"Lu": 3.63, "Nb": 3.63}, "method": "Learned potentials made this structure. NEP89 quenched the two films, and PET-MAD relaxed them, and then, with every mass set to 25 u, melted the middle of the stack at 5000 K, held it at 3200 K for 4.5 ps, cooled it to 1400 K in 9 ps and then to 100 K, and relaxed it. r²SCAN at 500 eV (PAW, Γ point, dipole correction) then relaxed it for up to 12 steps, towards 0.12 eV/Å. Atoms tagged 0 stayed where the potentials put them, and those tagged 2 moved as one body. The undoped stacks' and crystalline oxides' values were calculated beforehand in the DFT code, with the same PAW files. A threshold shift is the vacuum step of a blank, which is the same stack with a layer of HfO₂, less this stack's.", "check_against_measurements": "This method missed its check: for six elements, differences between mean shifts were 0.32 V off, where 0.25 was allowed and predicting no change gives 0.44. That supports a large change's direction, and not its size. The other quantities are unchecked. No measured shift was compared for Lu. No measured shift was compared for Nb.", "limits": "There is no silicon channel, gate metal or fixed charge, and the layer was put at the interface by hand. The potentials have no explicit long-range electrostatics. PET-MAD's energies favour large dipoles more than r²SCAN's do, so it probably exaggerates differences between layers. The slab's free faces can set its gap. The melt's height is fixed by an assumed volume for each oxide, which the added thickness mostly repeats.", "note": "This is one small glass. Its step scatters from glass to glass by 0.6 to 1.2 V, depending on the layer, so only the mean of many is a prediction. A state's shares are as the DFT code divides it among the atoms, and another division would give other shares.", "zero_of_the_shifts": "The blank only adds HfO₂ to HfO₂, which should shift nothing, yet its vacuum step lies 0.26 ± 0.05 V from that of the stack with no layer, for an unknown cause. So the zero of these shifts is unsure by about that much, and those from the blank were mostly more negative than the measured ones.", "threshold_shift_of_all_cells_V": {"mean": 0.104, "standard_error": 0.074, "cells": 128, "mean_from_the_stack_with_no_layer": 0.369}, "r2SCAN": {"vacuum_step_hafnia_less_silica_eV": -2.945, "slab_gap_eV": 1.909, "highest_filled_state_shares": {"Si": 0.04, "O": 0.92, "Hf": 0.0, "Lu": 0.03, "Nb": 0.0}, "lowest_empty_state_shares": {"Si": 0.0, "O": 0.31, "Hf": 0.04, "Lu": 0.02, "Nb": 0.63}, "threshold_shift_V": 1.405, "largest_force_left_eV_per_angstrom": 0.117, "dopants": {"Lu": {"effective_coordination_number": 5.52, "oxygen_bond_angstrom": 2.231, "share_of_its_oxygens_on_Si": 0.27, "share_of_its_oxygens_on_Hf": 0.55}, "Nb": {"effective_coordination_number": 5.21, "oxygen_bond_angstrom": 1.963, "share_of_its_oxygens_on_Si": 0.1, "share_of_its_oxygens_on_Hf": 0.71}}, "Si_O_Si_bridges": 44, "oxygens_on_one_Si": 8, "O_O_bonds": 0}, "structure_from_the_learned_potentials": {"cell_angstrom": [10.5, 10.5, 30.0], "elements": "Si O Si O O O O Si Si Si O Si Si O O O O O Si O O O Si Si O O Si O O Si Si O Si O O O O O Si O O Si O O O O O Si Si O O O O Si Si O O O O O O Si Si O O O O Si O Si O O O Hf Hf O Hf Hf O Hf Hf O O O O O O O O O Hf Hf Hf O O O O O O O Hf Hf Hf Hf O O O O Hf O O O Hf O O Hf O O O O O Hf O O O O O Hf O O O O Hf O Hf Hf Hf Hf O O O O O Hf O O O Lu O O O O O O O O O Lu O Lu Nb O O O Nb Nb Lu Nb", "tags": "111110010000110110011101010101100001001110000101001011000001110010111011222111211211211111222111121211121212111112122212112122121112111112111221111111111111111111111111", "positions_angstrom": [[6.362, 6.678, 9.839], [8.268, 0.741, 17.716], [1.856, 4.249, 10.686], [2.983, 4.277, 18.682], [7.024, 0.608, 9.499], [4.228, 0.771, 6.153], [3.615, 0.023, 8.508], [10.08, 6.027, 10.252], [8.544, 1.323, 6.269], [1.654, 8.799, 6.773], [7.317, 7.693, 6.25], [6.32, 3.353, 6.305], [7.676, 4.315, 10.95], [7.219, 3.073, 10.083], [10.498, 6.438, 8.694], [6.564, 5.484, 10.937], [8.97, 4.858, 10.208], [3.289, 8.769, 6.604], [4.272, 9.977, 7.123], [6.83, 8.051, 10.576], [9.923, 9.548, 13.526], [1.047, 0.915, 12.925], [1.027, 1.058, 5.985], [6.318, 2.048, 9.268], [3.034, 5.487, 8.17], [4.907, 1.856, 10.069], [7.544, 6.204, 6.893], [9.683, 7.379, 10.952], [8.376, 9.32, 8.134], [4.948, 1.117, 11.515], [7.202, 2.478, 13.201], [3.107, 3.1, 7.279], [0.102, 6.146, 7.115], [7.594, 2.522, 5.721], [7.888, 10.376, 5.853], [8.08, 1.139, 13.535], [9.104, 5.886, 6.586], [1.35, 9.315, 8.315], [2.0, 1.394, 11.723], [9.659, 10.394, 10.109], [0.746, 5.31, 11.122], [2.081, 4.222, 7.815], [1.308, 1.248, 7.59], [0.946, 4.78, 6.807], [2.177, 1.953, 5.206], [1.833, 2.976, 11.648], [8.712, 1.345, 7.914], [6.262, 8.778, 11.894], [7.343, 9.203, 6.853], [6.665, 4.953, 6.313], [5.865, 2.035, 12.475], [1.139, 9.95, 5.726], [5.484, 10.115, 11.493], [3.304, 6.304, 9.585], [8.544, 0.18, 9.038], [5.803, 9.532, 7.245], [6.145, 2.661, 7.784], [0.892, 7.412, 6.465], [7.179, 6.339, 8.472], [7.928, 3.718, 12.47], [1.452, 3.677, 9.204], [8.453, 10.044, 13.805], [2.012, 0.276, 8.702], [4.918, 3.121, 5.468], [3.268, 5.044, 10.675], [10.025, 1.533, 5.624], [1.76, 0.628, 10.258], [1.02, 9.86, 13.463], [4.822, 6.846, 9.464], [3.613, 2.255, 5.979], [2.289, 7.461, 9.924], [1.66, 8.96, 12.35], [2.075, 9.661, 22.945], [9.081, 7.99, 24.075], [0.342, 5.553, 22.467], [5.417, 9.995, 19.097], [9.082, 2.663, 21.889], [0.017, 1.203, 19.337], [9.091, 4.564, 22.972], [4.767, 3.139, 18.126], [5.33, 8.239, 20.485], [7.332, 6.745, 24.203], [6.774, 2.919, 14.734], [7.294, 1.267, 21.721], [5.579, 1.598, 23.649], [0.687, 6.024, 20.469], [1.434, 2.656, 15.46], [5.53, 4.698, 19.259], [3.466, 9.166, 20.439], [2.856, 7.082, 14.43], [3.822, 0.262, 23.482], [7.323, 0.262, 23.494], [5.579, 7.998, 24.068], [3.902, 1.132, 21.662], [9.46, 4.964, 18.648], [3.516, 1.603, 17.867], [3.785, 3.646, 21.469], [3.834, 9.184, 24.785], [4.786, 4.627, 16.763], [9.082, 1.594, 23.665], [1.99, 7.711, 20.33], [7.352, 1.332, 16.066], [3.752, 0.585, 19.647], [3.842, 5.556, 22.465], [9.193, 10.038, 19.481], [2.081, 1.598, 23.647], [7.616, 6.21, 20.485], [2.07, 7.091, 22.268], [9.297, 6.269, 17.041], [5.389, 1.999, 19.815], [7.185, 9.02, 20.745], [1.939, 1.552, 20.014], [2.064, 2.633, 21.866], [5.592, 4.57, 22.962], [8.299, 10.061, 15.441], [0.321, 0.26, 23.492], [5.572, 7.09, 22.263], [3.831, 6.743, 24.206], [7.417, 9.143, 12.98], [0.327, 9.18, 24.794], [3.283, 9.537, 17.307], [7.553, 4.623, 19.278], [7.321, 9.183, 24.794], [7.327, 5.779, 17.483], [2.091, 4.568, 22.964], [0.332, 6.739, 24.212], [7.298, 3.761, 21.271], [7.347, 5.554, 22.465], [0.365, 3.65, 21.319], [8.899, 4.79, 15.666], [5.412, 8.797, 15.215], [5.58, 9.663, 22.933], [6.708, 4.633, 15.912], [8.873, 2.316, 19.841], [1.07, 4.884, 18.811], [9.019, 8.182, 20.493], [5.547, 2.692, 21.879], [2.078, 7.993, 24.074], [1.682, 9.757, 14.979], [10.112, 8.044, 16.312], [0.093, 1.146, 21.634], [9.084, 7.087, 22.267], [9.075, 9.657, 22.948], [4.142, 6.019, 18.277], [5.87, 5.837, 14.596], [7.316, 8.791, 17.398], [9.314, 7.685, 18.594], [0.658, 8.744, 10.532], [3.859, 6.492, 20.505], [0.484, 2.906, 18.047], [0.687, 5.365, 16.83], [0.431, 8.757, 20.74], [9.254, 2.174, 15.84], [4.136, 7.231, 16.595], [2.142, 6.848, 18.418], [3.502, 1.077, 12.187], [6.757, 3.011, 17.399], [2.057, 0.788, 16.451], [0.447, 0.08, 17.653], [1.986, 7.892, 16.204], [5.172, 9.055, 17.124], [5.682, 0.368, 16.596], [5.179, 7.798, 12.635], [5.402, 7.579, 18.646], [9.044, 9.381, 17.411], [10.48, 3.416, 16.217], [7.252, 0.556, 19.65], [4.674, 7.267, 14.372]]}, "structure_after_r2SCAN": {"cell_angstrom": [10.5, 10.5, 30.0], "elements": "Si O Si O O O O Si Si Si O Si Si O O O O O Si O O O Si Si O O Si O O Si Si O Si O O O O O Si O O Si O O O O O Si Si O O O O Si Si O O O O O O Si Si O O O O Si O Si O O O Hf Hf O Hf Hf O Hf Hf O O O O O O O O O Hf Hf Hf O O O O O O O Hf Hf Hf Hf O O O O Hf O O O Hf O O Hf O O O O O Hf O O O O O Hf O O O O Hf O Hf Hf Hf Hf O O O O O Hf O O O Lu O O O O O O O O O Lu O Lu Nb O O O Nb Nb Lu Nb", "tags": "111110010000110110011101010101100001001110000101001011000001110010111011222111211211211111222111121211121212111112122212112122121112111112111221111111111111111111111111", "positions_angstrom": [[6.375, 6.721, 9.838], [8.244, 1.056, 17.714], [1.886, 4.259, 10.678], [2.781, 4.428, 18.539], [7.025, 0.622, 9.491], [4.228, 0.771, 6.153], [3.615, 0.023, 8.508], [10.067, 5.969, 10.238], [8.544, 1.323, 6.269], [1.654, 8.799, 6.773], [7.317, 7.693, 6.25], [6.32, 3.353, 6.305], [7.654, 4.321, 10.947], [7.121, 3.095, 10.114], [10.498, 6.438, 8.694], [6.621, 5.556, 10.959], [8.987, 4.767, 10.205], [3.289, 8.769, 6.604], [4.272, 9.977, 7.123], [6.767, 8.114, 10.606], [9.728, 9.843, 13.601], [0.998, 1.009, 12.89], [1.027, 1.058, 5.985], [6.291, 2.043, 9.259], [3.034, 5.487, 8.17], [4.865, 1.841, 10.041], [7.544, 6.204, 6.893], [9.624, 7.306, 10.942], [8.376, 9.32, 8.134], [4.899, 1.194, 11.521], [6.96, 2.597, 13.224], [3.107, 3.1, 7.279], [0.102, 6.146, 7.115], [7.594, 2.522, 5.721], [7.888, 10.376, 5.853], [7.66, 1.165, 13.647], [9.104, 5.886, 6.586], [1.35, 9.315, 8.315], [1.987, 1.399, 11.684], [9.634, 10.38, 10.131], [0.742, 5.282, 11.131], [2.081, 4.222, 7.815], [1.308, 1.248, 7.59], [0.946, 4.78, 6.807], [2.177, 1.953, 5.206], [1.951, 2.989, 11.648], [8.712, 1.345, 7.914], [6.223, 8.851, 11.924], [7.343, 9.203, 6.853], [6.665, 4.953, 6.313], [5.596, 2.297, 12.484], [1.139, 9.95, 5.726], [5.699, 10.324, 11.634], [3.316, 6.318, 9.57], [8.544, 0.18, 9.038], [5.803, 9.532, 7.245], [6.145, 2.661, 7.784], [0.892, 7.412, 6.465], [7.179, 6.339, 8.472], [7.849, 3.71, 12.485], [1.462, 3.68, 9.21], [8.216, 10.117, 13.889], [2.012, 0.276, 8.702], [4.918, 3.121, 5.468], [3.284, 5.064, 10.666], [10.025, 1.533, 5.624], [1.714, 0.656, 10.238], [0.831, 9.983, 13.441], [4.836, 6.851, 9.458], [3.613, 2.255, 5.979], [2.305, 7.469, 9.937], [1.398, 8.975, 12.391], [1.73, 9.821, 22.865], [8.736, 8.15, 23.995], [-0.003, 5.713, 22.387], [5.024, 10.18, 19.135], [8.719, 2.828, 21.843], [-0.389, 1.432, 19.224], [8.746, 4.724, 22.892], [4.546, 3.274, 18.008], [4.939, 8.446, 20.45], [6.987, 6.905, 24.123], [6.566, 3.092, 14.748], [6.955, 1.386, 21.614], [5.235, 1.757, 23.57], [0.524, 6.045, 20.378], [1.287, 2.851, 15.346], [5.306, 4.841, 19.16], [3.045, 9.345, 20.363], [2.704, 7.231, 14.406], [3.478, 0.422, 23.402], [6.979, 0.421, 23.414], [5.234, 8.158, 23.989], [3.532, 1.295, 21.586], [9.247, 5.143, 18.562], [3.198, 1.796, 17.796], [3.44, 3.813, 21.394], [3.489, 9.344, 24.705], [4.583, 4.79, 16.669], [8.737, 1.754, 23.585], [1.651, 7.83, 20.231], [7.198, 1.532, 16.079], [3.358, 0.784, 19.57], [3.497, 5.716, 22.385], [8.903, 10.215, 19.501], [1.736, 1.758, 23.567], [7.388, 6.295, 20.41], [1.726, 7.251, 22.188], [9.072, 6.422, 16.971], [5.045, 2.174, 19.741], [6.822, 9.179, 20.688], [1.556, 1.8, 19.925], [1.714, 2.803, 21.804], [5.247, 4.73, 22.882], [8.075, 10.165, 15.533], [-0.024, 0.42, 23.412], [5.227, 7.25, 22.183], [3.487, 6.903, 24.126], [7.337, 9.032, 13.114], [-0.018, 9.34, 24.714], [3.058, 9.735, 17.28], [7.353, 4.66, 19.176], [6.976, 9.342, 24.714], [7.112, 5.969, 17.416], [1.746, 4.728, 22.884], [-0.013, 6.899, 24.132], [6.943, 3.902, 21.238], [7.002, 5.714, 22.385], [-0.008, 3.786, 21.35], [8.664, 4.972, 15.577], [5.206, 9.086, 15.231], [5.236, 9.822, 22.853], [6.502, 4.848, 15.838], [8.516, 2.636, 19.752], [0.872, 5.009, 18.657], [8.628, 8.31, 20.416], [5.202, 2.851, 21.79], [1.733, 8.153, 23.994], [1.49, 9.887, 14.968], [9.886, 8.227, 16.287], [-0.279, 1.292, 21.541], [8.74, 7.246, 22.187], [8.73, 9.817, 22.868], [3.958, 6.17, 18.198], [5.725, 6.118, 14.569], [7.043, 9.208, 17.619], [9.042, 7.852, 18.522], [0.591, 8.693, 10.474], [3.551, 6.66, 20.433], [0.2, 3.07, 17.87], [0.473, 5.538, 16.704], [0.056, 8.774, 20.704], [9.105, 2.326, 15.649], [3.981, 7.434, 16.549], [1.907, 6.996, 18.306], [3.453, 0.924, 12.136], [6.608, 3.231, 17.402], [1.77, 0.966, 16.401], [0.206, 0.187, 17.654], [1.78, 8.024, 16.154], [4.943, 9.28, 17.132], [5.509, 0.663, 16.717], [4.992, 8.013, 12.607], [5.139, 7.779, 18.628], [8.863, 9.562, 17.412], [10.296, 3.614, 16.009], [6.906, 0.667, 19.512], [4.501, 7.52, 14.352]]}, "run_times": ["melt and quench of 2 cells with the learned potential PET-MAD, 64 runs (168 atoms): 2,389 to 7,216 s each on 4 vCPUs (AMD EPYC, Intel Xeon).", "r²SCAN relaxation, 128 runs (168 atoms): 129 to 948 s each on 16 vCPUs (AMD EPYC, Intel Xeon).", "HSE06 single point, 4 runs (168 atoms): 418 to 875 s each on 16 vCPUs (AMD EPYC, Intel Xeon)."]}